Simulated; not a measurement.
{"formula": "YMg3Ga2", "space_group": "Immm", "property": "orbital make-up of the electronic states", "method": {"name": "r²SCAN, with Löwdin's projections of the states", "program": "our DFT code", "known_error": "In our tests on 61 crystals, our DFT code and VASP agreed within 0.05 eV on a centre and 1 point on a share nine times in ten, but another choice of orbitals often changes a share by 10 to 60% of itself, and typically moves a centre by 0.1 eV, or by 0.3 for an early metal's d and 0.7 for a metal's p."}, "notes": ["Our DFT code projects the states on free atoms' orbitals, made orthogonal by Löwdin's method, and our own script averages over energy, so counts and shares are approximate.", "A shell's centre is the mean energy of the middle 80% of its filled states, over all its element's atoms, and its marks are the means around their 10% and 90% points. Its count includes its share of the bonds, so a formally empty shell has one too.", "Energies are from the Fermi level, and states are counted down to −17 eV. A shell may have gaps between its marks, so its centre is a mean and needn't be a level. Weight in a distant band can pull a mark far out, and the centre too.", "Densities of states are of both spins, and are converged to about 5%, except beside narrow peaks and in dips. Those at the Fermi level are averaged over about 0.1 eV, so beside a steep edge they take in its tail.", "The rest of the states lies in shells that aren't named, such as most elements' outer s, or in no orbital, as between the atoms. Most metals' empty p shells aren't projected on, so their neighbours' counts and shares take in part of that weight.", "The d shell of Y is wide enough to take in part of the neighbours' states, so its weight in the filled states and at the Fermi level can be too high."], "structure": {"cell": {"a": 4.421, "b": 8.455, "c": 13.958}, "sites": [["Y", "4i", 0, 0, 0.1277], ["Mg", "4g", 0, 0.3313, 0], ["Mg", "8l", 0, 0.1968, 0.3309], ["Ga", "4h", 0, 0.3538, 0.5], ["Ga", "4j", 0.5, 0, 0.2941]], "relaxed_in": "r²SCAN", "starting_structure": "a calculated one from the Alexandria database"}, "values": {"filled_shells": {"Y 4d": {"electrons_per_atom": 2.3, "centre_eV": -2.09, "lower_mark_eV": -6.0, "upper_mark_eV": -0.4}, "Ga 4s": {"electrons_per_atom": 1.4, "centre_eV": -6.63, "lower_mark_eV": -8.3, "upper_mark_eV": -2.9}, "Ga 4p": {"electrons_per_atom": 3.3, "centre_eV": -2.32, "lower_mark_eV": -4.8, "upper_mark_eV": -0.8}}, "states_at_the_fermi_level_per_eV_per_atom": 0.38, "mean_states_per_eV_per_atom_in_ranges_from_the_fermi_level": {"−1.5 to 0 eV": 0.43, "−0.3 to 0 eV": 0.24, "0 to 0.3 eV": 0.53, "0 to 1.5 eV": 0.45}, "shares_at_the_fermi_level_percent": {"Y 4d": 37, "Ga 4p": 24, "Ga 4s": 5, "the rest": 34}, "states_at_the_fermi_level_per_eV_per_atom_of_its_element": {"Y 4d": 0.85, "Ga 4s": 0.058, "Ga 4p": 0.27}}, "ground_state": {"method": "r²SCAN", "program": "our DFT code", "energy_above_hull_meV_per_atom": 41, "magnetic_order": "none"}, "notes_on_the_results": {"notes": ["Within 1.5 eV of the Fermi level the density of states, per eV and atom and averaged over about 0.1 eV, is highest (0.68) at −1.45 eV. It stays above half of that from −2.88 to −0.63 eV, which reaches beyond those 1.5 eV. Within 1.5 eV of the Fermi level it is lowest (0.23) at −0.20 eV."]}, "run_times": {"this_property": ["Our DFT code, r²SCAN single point with density of states (12 atoms, 9×9×9 k-mesh, 17×17×17 k-mesh for the density of states): 88 s on 16 vCPUs (AMD EPYC)."]}}